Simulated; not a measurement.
{"formula": "MgGa2Se2S2", "space_group": "R-3m", "property": "point defect", "of": {"defect": "N on S's site"}, "method": {"name": "r²SCAN+rVV10 supercell at one k-point, searched from several starting structures in PBEsol, corrected for its size, and set against HSE06's band edges", "program": "VASP 6.6.1, with our DFT code for the band edges and the permittivity, and pydefect 0.10.1 for the correction", "known_error": "Twenty-four acceptors' levels were 0.26 eV from measured ones on average, and mostly too deep, and localised holes were up to 0.8 eV too deep; formation energies were 0.5 eV off for Schottky and Frenkel pairs, nearly all in halides, and a like calculation of neutral oxygen vacancies was 0.8 eV off."}, "notes": ["Charges from +1 to −1 were calculated, in a supercell of 49 atoms whose images lie 10.1 Å apart. There, at one mean-value k-point, away from Γ, VASP relaxed ten defect structures with PBEsol, and then, with r²SCAN+rVV10, the best at each charge that the defect held. A relaxation stops, often at its first step in the second functional, once it is predicted to gain under 4 meV more in the first or 8 meV in the second, and that gain is counted. One that runs out of steps may have up to 50 meV left. The size correction (after Kumagai and Oba) uses a static permittivity of 6.6 to 10.4 by axis.", "N₂ is taken as no richer than at 1000 K and 1 bar, and all else is at 0 K.", "Only the nearest neighbours are listed, so longer bonds may be left out.", "The remaining notes are on the crystal's structure and ground state.", "The gap in r²SCAN+rVV10 is typically 20 to 30% too narrow, by our tests."], "caution": "Some of these results are doubtful; see the notes after them.", "structure": {"cell": {"a": 3.806, "c": 37.604}, "sites": [["Mg", "3a", 0, 0, 0], ["Ga", "6c", 0, 0, 0.2401], ["Se", "6c", 0, 0, 0.1227], ["S", "6c", 0, 0, 0.2982]], "relaxed_in": "r²SCAN+rVV10", "starting_structure": "a calculated one, made by putting other elements into a structure from the Materials Project or the Crystallography Open Database and relaxing it with the learned potential PET-OMat"}, "values": {"host_band_gap_eV": 2.38, "stable_charges": [0, -1], "further_charges_may_be_stable": true, "transition_levels": [{"charges": "0/-1", "above_valence_band_eV": 0.72, "below_conduction_band_eV": 1.66, "kind": "hole localised at the defect"}], "formation_energy_with_fermi_level_at_valence_band_top_eV": {"0": 2.74, "-1": 3.45}, "formation_energy_with_fermi_level_in_mid_gap_eV": 2.26, "growth_for_these_energies": {"favours_the_defect": "most", "chemical_potentials_from_elements_at_0_K_eV": {"N": -1.03, "S": -1.18}, "in_equilibrium_with": ["N₂ gas at 1000 K and 1 bar", "solid GaSe from the Materials Project", "solid MgS from the Materials Project"]}, "unpaired_electrons": {"0": 1, "-1": 0}, "capture_of_a_carrier": {"charge_before": 0, "captures": "electron", "zero_phonon_line_eV": 1.66, "relaxation_energy_eV": 0.63, "mean_phonon_energy_meV": 35, "huang_rhys_factor": 18.0, "classical_barrier_to_nonradiative_capture_eV": 0.43, "emission_peak_if_radiative_eV": 1.04, "emission_width_at_300_K_eV": 0.45}}, "ground_state": {"method": "r²SCAN+rVV10", "program": "our DFT code", "energy_above_hull_meV_per_atom": 0, "magnetic_order": "none"}, "notes_on_the_results": {"notes": ["Aligned by the mean electrostatic potential, HSE06's valence-band top lies 0.36 eV below r²SCAN+rVV10's, and its conduction-band bottom 0.21 eV above r²SCAN+rVV10's, whose gap is 1.81 eV with the supercell's settings. Unless it is said below, a deep level stays put while those edges move, so its depth changes by that edge's shift.", "At the level (0/−1) the hole is localised on a single N (one with 1 Ga and 3 Mg neighbours). Its energy is taken from the orbital that it empties, in the distorted cell with that orbital filled, since r²SCAN would spread it out, and moves with the valence-band top from r²SCAN to HSE06. It isn't known whether the defect can turn positive, since no starting structure put a second hole into the first one's distortion.", "At a charge of −1, it has 1 Ga at 1.81 Å and 3 Mg at 2.10 Å, where S had 1 Ga at 2.18 Å and 3 Mg at 2.56 Å. At a charge of 0 the defect has the localised hole. 63% of its orbital is on one N. The N's bond to Ga, of 1.81 Å, lengthens by 0.06 Å, and its 3 bonds to Mg, of 2.10 Å, lengthen by between 0.10 and 0.23 Å.", "At a charge of 0 the defect can capture an electron from the conduction-band bottom, which frees 1.66 eV. The atoms then move, by 2.4 amu^½ Å in mass-weighted distance, and give 0.63 eV to phonons, so the emission peaks at 1.04 eV. Of that relaxation, 0.17 eV is the correction for the cell's size, mostly for the ions' polarisation beyond it. The motion and its forces are only those within the cell. By the forces that set off that motion, the phonons' mean energy is 35 meV, and so the Huang–Rhys factor is 18. That makes the band 0.35 eV wide at half its height in the cold, and 0.45 eV at 300 K. The two states' parabolas cross 0.43 eV up, which is the classical barrier to capture without light. Any error in HSE06's gap passes into these energies. Stiff modes rule the phonons' mean energy, so the Huang–Rhys factor is a lower bound. In our tests in GaN, this method's emission peaks were 0.15 to 0.9 eV too low."]}, "run_times": {"this_property": ["Our DFT code, r²SCAN single point, 2 runs (7 atoms): 6 s (100 k-points) and 8 s (256 k-points) on 4 vCPUs (AMD EPYC).", "Our DFT code, r²SCAN single point with band energies, 2 runs (7 atoms, 100 k-points): 6 s (bands at 3 k-points) and 10 s (bands at 59 k-points) on 4 vCPUs (AMD EPYC).", "Our DFT code, HSE06 single point with band energies (7 atoms, 100 k-points, bands at 2 k-points): 6.7 min on 16 vCPUs (AMD EPYC).", "Our DFT code, r²SCAN single point with band energies (7 atoms, 128 k-points, bands at 4 k-points): 10 s on 4 vCPUs (Intel Xeon).", "Our DFT code, r²SCAN DFPT Γ-point phonons, permittivity and Born charges with their ground state (7 atoms, 98 k-points, further k-points of its own for the field's response): 14 s on 16 vCPUs (AMD EPYC).", "pydefect, finite-size charge corrections, 17 runs: 2 to 3 s each on 4 vCPUs (AMD EPYC), summing to 36 s.", "Its runs, timed or not, include those on the perfect crystal, and any on an element, but not those behind its hull of competing phases."]}}